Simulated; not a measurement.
{"material": "amorphous Ta₀.₇Dy₀.₃O₂.₂ on GaN", "family": "amorphous insulators on GaN and silicon carbide", "design": {"channel": "GaN", "host": "Ta", "guest": "Dy", "share": 0.3, "nitrogen": 0}, "what": "one cell of amorphous Ta₀.₇Dy₀.₃O₂.₂", "formula": "Dy9Ta21O66", "method": "Quenched from the melt with the learned potential PET-MAD, which also gave the vibrations, and relaxed with its cell in r²SCAN (our DFT code). The gap with vibrations is from one snapshot, so its difference from the gap at rest is noisy. A gap is at Γ. It passes over one filled level for every 20 anions, and up to as many empty ones that are spread over fewer than ten atoms. The optical permittivity is from r²SCAN in VASP.", "check_against_measurements": {"summary": "Barriers for holes were compared with 18 photoemission values from three groups, mostly of simple oxides on GaN. A change of insulator within one group's values was 0.63 eV off, against 1.03 eV for predicting no change, but among the metal oxides alone it was hardly better than predicting no change. Barriers for electrons failed the same check (1.6 eV off, no better than no change), and oxynitrides, the interface's own dipole and the other properties are unchecked.", "properties": {"barrier for holes": {"bar": "missed, with an error in a change of 0.63 eV, where 0.5 was allowed and predicting no change gives 1.03", "least_change_taken_as_resolved": "0.65 eV"}}, "failed": {"barrier for electrons": "an error in a change of 1.63 eV, against a bar of 0.50 and 1.60 for predicting no change"}}, "caveats": ["The learned potential treated Dy as Y. DFT has Dy with its 4f shell in the core, so the edges leave out any 4f levels.", "The hybrid's gaps of these glasses can miss those of real films by about 2 eV either way. Silica's is 9.9 eV against a measured 8.9 (Afanas'ev and Stesmans, 2000), and MgO's barriers on GaN are 2.3 eV for holes and 0.1 for electrons, against a measured 1.2 and 2.8 (Supardan and colleagues, 2019)."], "caution": "Some of these results are doubtful; see the notes after them.", "quench_ps": 14.1, "partly_crystallised": false, "density_g_cm3": 8.078, "optical_permittivity_zz": 4.17, "gap_ev": {"r2scan": 4.192, "hse06": 5.273, "dielectric_dependent_pbe0": 5.947, "dielectric_dependent_pbe0_with_vibrations": 5.56}, "cations": {"Dy": {"anions_around": 7.667, "median_bond_angstrom": 2.37}, "Ta": {"anions_around": 6.0, "median_bond_angstrom": 1.981}}, "largest_force_left_ev_angstrom": 0.132, "structure_from_learned_potential": {"lattice_angstrom": [[10.96, 0.0, 0.0], [0.0, 10.96, 0.0], [0.0, 0.0, 10.96]], "sites_fractional": [["Dy", 0.7541, 0.2912, 0.7606], ["O", 0.9578, 0.5736, 0.4776], ["O", 0.9944, 0.0859, 0.6777], ["O", 0.6055, 0.2863, 0.3006], ["Ta", 0.4575, 0.2623, 0.2305], ["Ta", 0.9791, 0.9767, 0.8189], ["Ta", 0.3115, 0.4948, 0.4625], ["Ta", 0.5161, 0.4725, 0.9548], ["O", 0.5488, 0.9762, 0.7907], ["O", 0.2444, 0.5035, 0.0925], ["O", 0.0656, 0.1066, 0.8982], ["Ta", 0.822, 0.0099, 0.123], ["O", 0.5575, 0.8263, 0.2722], ["O", 0.2198, 0.0819, 0.6302], ["O", 0.2735, 0.6846, 0.8312], ["Ta", 0.2002, 0.7481, 0.686], ["Ta", 0.8429, 0.4511, 0.0369], ["O", 0.0863, 0.8521, 0.7942], ["Dy", 0.5641, 0.2237, 0.5072], ["O", 0.996, 0.367, 0.651], ["O", 0.7924, 0.3793, 0.1846], ["O", 0.938, 0.1394, 0.0908], ["O", 0.2939, 0.4631, 0.6442], ["O", 0.8563, 0.7092, 0.6515], ["O", 0.6901, 0.4449, 0.9509], ["Dy", 0.1366, 0.564, 0.9371], ["O", 0.6088, 0.3656, 0.6562], ["O", 0.9626, 0.962, 0.2287], ["Ta", 0.372, 0.5765, 0.1838], ["Dy", 0.4549, 0.7823, 0.8589], ["Dy", 0.5078, 0.7892, 0.4805], ["O", 0.8875, 0.312, 0.9232], ["O", 0.5064, 0.0042, 0.566], ["O", 0.4177, 0.4084, 0.8349], ["Dy", 0.3993, 0.9495, 0.2023], ["Dy", 0.1315, 0.3899, 0.2547], ["O", 0.5668, 0.5794, 0.7989], ["Ta", 0.2223, 0.7421, 0.3534], ["O", 0.4411, 0.6204, 0.006], ["O", 0.0549, 0.7152, 0.0525], ["Ta", 0.9515, 0.5299, 0.6363], ["O", 0.7847, 0.8277, 0.1511], ["O", 0.4071, 0.2168, 0.6448], ["O", 0.7698, 0.286, 0.4657], ["O", 0.1315, 0.0901, 0.3894], ["O", 0.3515, 0.4017, 0.2813], ["Ta", 0.3816, 0.0545, 0.6887], ["O", 0.47, 0.6172, 0.5872], ["O", 0.1422, 0.3516, 0.8693], ["O", 0.015, 0.4177, 0.0819], ["O", 0.7483, 0.7371, 0.9064], ["O", 0.9179, 0.9754, 0.4732], ["Ta", 0.8937, 0.7353, 0.0253], ["O", 0.4108, 0.142, 0.3377], ["Ta", 0.5276, 0.0786, 0.9459], ["Ta", 0.0661, 0.0158, 0.5324], ["O", 0.2084, 0.992, 0.1687], ["O", 0.4553, 0.4014, 0.494], ["O", 0.6081, 0.2123, 0.8805], ["O", 0.915, 0.9141, 0.9779], ["O", 0.9783, 0.2509, 0.3029], ["O", 0.8083, 0.6106, 0.1272], ["O", 0.405, 0.6251, 0.3626], ["O", 0.1074, 0.8544, 0.5681], ["O", 0.3343, 0.8685, 0.395], ["Ta", 0.7254, 0.666, 0.7565], ["O", 0.3037, 0.7392, 0.1869], ["Ta", 0.6685, 0.7038, 0.2286], ["Dy", 0.1858, 0.2948, 0.6588], ["Ta", 0.0813, 0.0828, 0.2224], ["O", 0.1997, 0.5658, 0.317], ["Ta", 0.6755, 0.9659, 0.6552], ["O", 0.0814, 0.6096, 0.722], ["O", 0.236, 0.6654, 0.5274], ["O", 0.3683, 0.0927, 0.8573], ["Ta", 0.4735, 0.4688, 0.6709], ["O", 0.155, 0.2287, 0.1246], ["O", 0.9191, 0.579, 0.9286], ["Ta", 0.8061, 0.2562, 0.3089], ["O", 0.3387, 0.8604, 0.6922], ["O", 0.1895, 0.3706, 0.459], ["O", 0.7542, 0.0969, 0.259], ["O", 0.6895, 0.0298, 0.0177], ["O", 0.4653, 0.1347, 0.1051], ["O", 0.5601, 0.5784, 0.1893], ["Dy", 0.8892, 0.7761, 0.4572], ["O", 0.4656, 0.9087, 0.0103], ["O", 0.8188, 0.9425, 0.7552], ["Ta", 0.053, 0.2591, 0.9805], ["O", 0.6117, 0.7807, 0.6953], ["O", 0.064, 0.7832, 0.3446], ["O", 0.7, 0.882, 0.5094], ["O", 0.7025, 0.1338, 0.6401], ["O", 0.7932, 0.5005, 0.7178], ["O", 0.7254, 0.6753, 0.3797], ["O", 0.4656, 0.3776, 0.0833]]}, "structure_after_r2scan": {"lattice_angstrom": [[10.774, -0.131, 0.372], [-0.131, 10.897, -0.067], [0.372, -0.067, 11.078]], "sites_fractional": [["Dy", 0.7902, 0.2752, 0.7315], ["O", 0.959, 0.5028, 0.4319], ["O", 0.9914, 0.1193, 0.6782], ["O", 0.5868, 0.2868, 0.2935], ["Ta", 0.4381, 0.265, 0.2274], ["Ta", 0.9636, 0.9931, 0.8149], ["Ta", 0.3158, 0.487, 0.4782], ["Ta", 0.5211, 0.5013, 0.9743], ["O", 0.5452, 0.9774, 0.7873], ["O", 0.201, 0.5137, 0.1494], ["O", 0.068, 0.1114, 0.8912], ["Ta", 0.8182, 0.0023, 0.1298], ["O", 0.5693, 0.8334, 0.2469], ["O", 0.2181, 0.0807, 0.6492], ["O", 0.2545, 0.6784, 0.8183], ["Ta", 0.2, 0.7543, 0.6823], ["Ta", 0.8473, 0.4388, 0.0172], ["O", 0.0662, 0.8727, 0.7502], ["Dy", 0.5646, 0.2157, 0.4969], ["O", 0.9815, 0.3746, 0.6602], ["O", 0.7855, 0.3907, 0.1784], ["O", 0.947, 0.1243, 0.0996], ["O", 0.2962, 0.462, 0.6557], ["O", 0.8295, 0.6794, 0.5839], ["O", 0.682, 0.4306, 0.957], ["Dy", 0.1625, 0.556, 0.9653], ["O", 0.6125, 0.3207, 0.6639], ["O", 0.934, 0.9663, 0.2655], ["Ta", 0.3575, 0.5694, 0.199], ["Dy", 0.4393, 0.7834, 0.866], ["Dy", 0.5235, 0.7707, 0.4611], ["O", 0.8954, 0.2943, 0.9222], ["O", 0.5087, 0.0279, 0.5777], ["O", 0.4391, 0.4199, 0.8523], ["Dy", 0.3984, 0.9526, 0.2051], ["Dy", 0.1, 0.4069, 0.2987], ["O", 0.5878, 0.6437, 0.8786], ["Ta", 0.2294, 0.7547, 0.3846], ["O", 0.3736, 0.6145, 0.0119], ["O", 0.0621, 0.7277, 0.0187], ["Ta", 0.9398, 0.528, 0.595], ["O", 0.8023, 0.8182, 0.1394], ["O", 0.3907, 0.2331, 0.6565], ["O", 0.749, 0.3123, 0.4502], ["O", 0.1074, 0.0965, 0.4088], ["O", 0.3317, 0.4012, 0.3004], ["Ta", 0.3812, 0.0605, 0.7098], ["O", 0.5551, 0.5662, 0.6575], ["O", 0.1588, 0.352, 0.8828], ["O", 0.0091, 0.4029, 0.0886], ["O", 0.8176, 0.7293, 0.8375], ["O", 0.9293, 0.9318, 0.5429], ["Ta", 0.8994, 0.7292, 0.9882], ["O", 0.3862, 0.1384, 0.3279], ["Ta", 0.5412, 0.0771, 0.9446], ["Ta", 0.0787, 0.0132, 0.5532], ["O", 0.1967, 0.9859, 0.1941], ["O", 0.4651, 0.4001, 0.4959], ["O", 0.6469, 0.1893, 0.8693], ["O", 0.9147, 0.92, 0.971], ["O", 0.9625, 0.2465, 0.3056], ["O", 0.7983, 0.6108, 0.0894], ["O", 0.4335, 0.6064, 0.3611], ["O", 0.1723, 0.8633, 0.537], ["O", 0.3693, 0.8711, 0.3926], ["Ta", 0.707, 0.654, 0.7238], ["O", 0.304, 0.7392, 0.2152], ["Ta", 0.6688, 0.7025, 0.2041], ["Dy", 0.1654, 0.2896, 0.6764], ["Ta", 0.0695, 0.0846, 0.2394], ["O", 0.2025, 0.5772, 0.3708], ["Ta", 0.676, 0.972, 0.6398], ["O", 0.0717, 0.6317, 0.6455], ["O", 0.3061, 0.6795, 0.5474], ["O", 0.3783, 0.1131, 0.8707], ["Ta", 0.4725, 0.4144, 0.6813], ["O", 0.1558, 0.2235, 0.1387], ["O", 0.9471, 0.5554, 0.9202], ["Ta", 0.7894, 0.2687, 0.2961], ["O", 0.329, 0.881, 0.7221], ["O", 0.1851, 0.3652, 0.4832], ["O", 0.7377, 0.1037, 0.256], ["O", 0.6859, 0.0204, 0.0339], ["O", 0.4676, 0.1483, 0.0965], ["O", 0.5498, 0.5937, 0.1408], ["Dy", 0.8727, 0.8006, 0.4135], ["O", 0.4589, 0.912, 0.0096], ["O", 0.7995, 0.9774, 0.7645], ["Ta", 0.064, 0.2551, 0.996], ["O", 0.6091, 0.7879, 0.6739], ["O", 0.0692, 0.7808, 0.351], ["O", 0.6938, 0.8951, 0.4835], ["O", 0.7288, 0.129, 0.5981], ["O", 0.7855, 0.4928, 0.7075], ["O", 0.7069, 0.6728, 0.3582], ["O", 0.4343, 0.4022, 0.099]]}, "notes_on_the_results": {"known_limit": "Against 12 measured cases on GaN and SiC, ten of this method's conduction edges were within about 0.8 eV, as often high as low. MgO's was about 3 eV too low, and that of an oxide of Al and Ti 1.5 eV too high. So a change in the barrier for electrons between insulators was no better than predicting none. Where our DFT code holds a lanthanide's 4f shell in the core, it uses pslibrary's PAW files with an added f projector. That projector was set by agreement with VASP, so a repeat in VASP isn't wholly independent. "}, "run_times": ["r²SCAN and HSE06 on the channel's crystal in our DFT code (4 atoms): 11 s on 16 vCPUs (Intel Xeon).", "melt, quench and vibrations of the glass with PET-MAD, 6 runs (96 atoms): 2,187 to 2,338 s each on 4 vCPUs (AMD EPYC).", "r²SCAN relaxation of the glass in our DFT code, 6 runs (96 atoms): 128 to 1,449 s each on 16 vCPUs (AMD EPYC, Intel Xeon).", "levels of the glass in our DFT code, once with HSE06 and twice with dielectric-dependent PBE0, 6 runs (96 atoms): 197 to 603 s each on 16 vCPUs (AMD EPYC, Intel Xeon).", "melt and quench of the insulator on the channel with PET-MAD, 10 runs (273 atoms): 605 to 2,286 s each on 16 vCPUs (AMD EPYC, Intel Xeon).", "r²SCAN relaxation of the stack in our DFT code, 10 runs (363 atoms): 354 to 879 s each on 16 vCPUs (AMD EPYC, Intel Xeon)."]}